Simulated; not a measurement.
{"formula": "LaNbO4", "space_group": "I4_1/a", "property": "Raman spectrum", "method": {"name": "harmonic modes at Γ, from force constants, Born charges and Raman tensors by perturbation theory in r²SCAN, with Placzek's formula for a powder's areas at 532 nm and 300 K, off resonance", "program": "The DFT code, with our own scripts for the modes, their symmetries and their areas", "known_error": "In our tests on 40 insulators, half of 110 measured Raman lines were met within 1.4%, and nine in ten within 7%; the line of largest area was the one that is measured strongest in 8 of 10 crystals (whose spectra we took from memory), and no efficiency was set against a measured one."}, "notes": ["Strongest means of largest area. Widths aren't calculated, and a narrow line may stand taller.", "Only a few kinds of bond are examined in naming a mode's motion, so it may also stretch others.", "The remaining notes are on the crystal's structure and ground state.", "In a wide-gap oxide of Ti, V, Nb, Ta, Mo or W, the gap in r²SCAN is typically 0 to 15% below the measured edge of absorption, by our tests."], "caution": "Some of these results are doubtful; see the notes after them.", "structure": {"origin_choice": 2, "cell": {"a": 5.406, "c": 11.625}, "sites": [["La", "4a", 0, 0.25, 0.125], ["Nb", "4b", 0, 0.25, 0.625], ["O", "16f", 0.1609, 0.0067, 0.7109]], "relaxed_in": "r²SCAN", "starting_structure": "a calculated one from the Materials Project"}, "values": {"lines_allowed_by_symmetry": 13, "strongest_line_cm-1": 807, "strongest_line_percent_of_area": 24, "strongest_line_efficiency_1e-9_per_cm_per_sr": 300, "total_efficiency_1e-9_per_cm_per_sr": 1200, "lines": [{"frequency_cm-1": 88, "symmetry": "Bg", "area_percent_of_strongest": 55, "kinetic_energy_and_motion": "Nb 65%, O 24%; shifts NbO₄ groups"}, {"frequency_cm-1": 122, "symmetry": "Eg", "area_percent_of_strongest": 6, "kinetic_energy_and_motion": "La 80%"}, {"frequency_cm-1": 164, "symmetry": "Eg", "area_percent_of_strongest": 11, "kinetic_energy_and_motion": "Nb 50%, O 32%, La 18%; shifts NbO₄ groups"}, {"frequency_cm-1": 170, "symmetry": "Bg", "area_percent_of_strongest": 2, "kinetic_energy_and_motion": "La 88%"}, {"frequency_cm-1": 217, "symmetry": "Ag", "area_percent_of_strongest": 29, "kinetic_energy_and_motion": "O 100%; turns NbO₄ groups"}, {"frequency_cm-1": 293, "symmetry": "Eg", "area_percent_of_strongest": 18, "kinetic_energy_and_motion": "O 85%; turns NbO₄ groups"}, {"frequency_cm-1": 305, "symmetry": "Ag", "area_percent_of_strongest": 87, "kinetic_energy_and_motion": "O 100%; bends NbO₄ groups"}, {"frequency_cm-1": 324, "symmetry": "Bg", "area_percent_of_strongest": 75, "kinetic_energy_and_motion": "O 93%; bends NbO₄ groups"}, {"frequency_cm-1": 385, "symmetry": "Eg", "area_percent_of_strongest": 19, "kinetic_energy_and_motion": "O 96%; bends NbO₄ groups"}, {"frequency_cm-1": 388, "symmetry": "Bg", "area_percent_of_strongest": 4, "kinetic_energy_and_motion": "O 98%; bends NbO₄ groups"}, {"frequency_cm-1": 662, "symmetry": "Eg", "area_percent_of_strongest": 6, "kinetic_energy_and_motion": "O 80%, Nb 19%; stretches Nb–O antisymmetrically"}, {"frequency_cm-1": 696, "symmetry": "Bg", "area_percent_of_strongest": 5, "kinetic_energy_and_motion": "O 77%, Nb 23%; stretches Nb–O antisymmetrically"}, {"frequency_cm-1": 807, "symmetry": "Ag", "area_percent_of_strongest": 100, "kinetic_energy_and_motion": "O 100%; stretches Nb–O symmetrically"}], "optical_modes_by_where_symmetry_allows_them": {"Raman": "3Ag + 5Bg + 5Eg", "infrared": "4Au + 4Eu", "neither Raman nor infrared": "3Bu"}, "mean_electronic_permittivity": 4.33}, "ground_state": {"method": "r²SCAN", "program": "dft", "energy_above_hull_meV_per_atom": 0, "magnetic_order": "none"}, "notes_on_the_results": {"notes": ["The line at 305 cm⁻¹ is 87% as strong as the strongest, so a small error could make them change places.", "In the vibration at 807 cm⁻¹, with the largest move of an atom taken as 0.1 Å, the first-order changes of length include +0.10 Å for Nb–O (1.87 Å long) and −0.07 to −0.05 Å for La–O (2.51 Å long).", "A separate calculation of its harmonic spectrum, by frozen waves, found no imaginary mode at its own wavevectors."]}, "run_times": {"this_property": ["r²SCAN DFPT Γ-point phonons, permittivity and Born charges with their ground state (12 atoms, 75 k-points, further k-points of its own for the field's response): 29 s on 16 vCPUs (AMD EPYC).", "r²SCAN DFPT Raman tensors and χ⁽²⁾ with their ground state (12 atoms, 3×3×3 k-mesh, 4×4×4 k-mesh for the density and further k-points of its own for the field's response): 28 s on 16 vCPUs (AMD EPYC).", "Together these used 15 vCPU-minutes."]}}